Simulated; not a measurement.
{"formula": "AgZn2Al2", "space_group": "R-3m", "property": "Bader charges", "method": {"name": "r²SCAN, with Bader's analysis of the density", "program": "our DFT code", "known_error": "In our tests on over 100 crystals, our DFT code's and VASP's mean charges of an element differed by 0.01 e in the median, and by about 0.3 e at most, in perchlorates, where our DFT code's match a calculation with all the electrons."}, "notes": ["A Bader charge is not an oxidation state: in a salt it's usually smaller, and in an alloy it also counts how the atoms share the space.", "Our own script averages the atoms' charges, and gives any maximum of the density on a bond between two like atoms of a non-metal or metalloid to those atoms.", "Electrons between the atoms, as in an electride, count as an atom's unless the density has a maximum there."], "structure": {"cell": {"a": 2.862, "c": 32.925}, "sites": [["Ag", "3a", 0, 0, 0], ["Zn", "6c", 0, 0, 0.4], ["Al", "6c", 0, 0, 0.1321]], "relaxed_in": "r²SCAN", "starting_structure": "a calculated one from the Alexandria database"}, "values": {"mean_charges_e": {"Ag": -0.18, "Zn": -0.16, "Al": 0.25}, "mean_basin_volumes_Å3": {"Ag": 17.1, "Zn": 15.5, "Al": 14.9}}, "ground_state": {"method": "r²SCAN", "program": "our DFT code", "energy_above_hull_meV_per_atom": 27, "magnetic_order": "none"}, "run_times": {"this_property": ["Our DFT code, r²SCAN single point with Bader charges (5 atoms, 1,352 k-points): 20 s on 4 vCPUs (AMD EPYC)."]}}